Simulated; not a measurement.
{"formula": "YFe2", "space_group": "Fd-3m", "property": "phonon spectrum", "method": {"name": "harmonic phonons by finite displacements in r²SCAN", "program": "The DFT code for the forces and phonopy 4.13 for the interpolation, with our own scripts for the force constants and sums", "known_error": "In our tests on crystals that r²SCAN makes magnetic metals, the highest optical frequency at Γ, without any longitudinal shift, was typically 4% from the measured one and at worst 19% (12 crystals), but it gave a stable ferromagnet (hcp Co) a large imaginary mode in two programs."}, "notes": ["The force constants are from frozen waves at 6 distinct wavevectors, on a superlattice that is at least 14 Å across.", "The electrons are smeared by 0.15 eV, which weakens any anomaly that comes from the Fermi surface.", "The sums over the modes are given whether or not the crystal survives to each temperature, and leave out anharmonicity, thermal expansion, the electrons' part and the spins' part.", "The forces are those of its calculated ferrimagnetic order at 0 K.", "The k-points can move a metal's low modes far: in our tests a denser mesh raised one by half in one metal, and made a large imaginary one real in another.", "An instability that the Fermi surface causes between the calculated wavevectors could be missed, as could a weak one to a uniform strain.", "The Debye temperature is that of a Debye spectrum with the same mean frequency, and can lie far from the usual one, which rests on the sound waves.", "The dispersion's lines are in the reciprocal axes of the conventional cell, and run from Γ up to the wave that doubles the primitive cell. A point with * is interpolated, which is least sure for the lowest branches, and can make a real mode imaginary.", "The remaining notes are on the crystal's structure and ground state.", "r²SCAN puts the magnetic metals Cr, Fe and Co too low in energy beside many of their compounds, so one that has been made can seem unstable, most of all where that element is among its competing phases.", "r²SCAN can give a metal moments that are too large, or that the real one lacks, and can choose the wrong order."], "values": {"has_imaginary_modes": false, "highest_frequency_cm-1": 207, "optical_frequencies_at_gamma_cm-1": [144, 144, 144, 147, 147, 177, 177, 177, 180, 180, 180, 183, 196, 196, 196], "frequencies_at_zone_boundary_cm-1": {"L": [89, 89, 95, 95, 128, 148, 148, 162, 167, 171, 186, 186, 190, 192, 192, 194, 200, 200], "X": [107, 107, 130, 130, 132, 132, 136, 136, 169, 169, 178, 178, 179, 179, 186, 186, 206, 206]}, "dispersion_cm-1": {"(ζ, 0, 0)": {"ζ = 0": [0, 0, 0, 144, 144, 144, 147, 147, 177, 177, 177, 181, 181, 181, 183, 196, 196, 196], "ζ = 1/4*": [28, 28, 49, 141, 141, 145, 146, 152, 168, 168, 179, 183, 188, 189, 189, 195, 196, 196], "ζ = 1/2": [58, 58, 94, 135, 135, 140, 147, 158, 158, 162, 180, 185, 191, 192, 192, 195, 199, 199], "ζ = 3/4*": [89, 89, 129, 129, 133, 134, 146, 146, 146, 171, 177, 182, 186, 187, 187, 191, 204, 204], "ζ = 1": [107, 107, 130, 130, 132, 132, 136, 136, 169, 169, 178, 178, 179, 179, 186, 186, 206, 206]}, "(ζ, ζ, 0)": {"ζ = 0": [0, 0, 0, 144, 144, 144, 147, 147, 177, 177, 177, 181, 181, 181, 183, 196, 196, 196], "ζ = 1/4*": [32, 40, 73, 136, 139, 145, 147, 151, 165, 169, 181, 188, 190, 191, 192, 194, 195, 195], "ζ = 1/2": [67, 83, 117, 129, 129, 140, 143, 151, 162, 173, 182, 188, 188, 191, 192, 194, 195, 203], "ζ = 3/4*": [100, 105, 120, 124, 124, 133, 143, 147, 174, 177, 179, 180, 181, 181, 189, 191, 196, 207], "ζ = 1": [107, 107, 130, 130, 132, 132, 136, 136, 169, 169, 178, 178, 179, 179, 186, 186, 206, 206]}, "(ζ, ζ, ζ)": {"ζ = 0": [0, 0, 0, 144, 144, 144, 147, 147, 177, 177, 177, 181, 181, 181, 183, 196, 196, 196], "ζ = 1/8*": [21, 21, 46, 142, 142, 145, 148, 148, 168, 175, 175, 186, 186, 186, 188, 196, 196, 196], "ζ = 1/4*": [44, 44, 90, 132, 132, 143, 149, 149, 162, 179, 179, 190, 192, 192, 192, 194, 194, 195], "ζ = 3/8*": [67, 67, 115, 115, 126, 140, 148, 148, 167, 184, 185, 185, 192, 192, 192, 194, 198, 198], "ζ = 1/2": [89, 89, 95, 95, 128, 148, 148, 162, 167, 171, 186, 186, 190, 192, 192, 194, 200, 200]}}, "density_of_states": {"bin_width_cm-1": 20, "percent_of_modes": [0, 1, 2, 3, 5, 7, 14, 15, 13, 37, 5]}, "mean_frequency_cm-1": 157, "mean_frequency_by_element_cm-1": {"Y": 143, "Fe": 164}, "debye_temperature_of_the_mean_frequency_K": 300, "widest_gap_cm-1": 0, "zero_point_energy_meV_per_atom": 29.1, "vibrational_free_energy_meV_per_atom": {"50 K": 29, "100 K": 25, "200 K": 7, "298 K": -23, "600 K": -158, "1000 K": -396}, "vibrational_entropy_J_per_K_mol_atoms": {"50 K": 2.6, "100 K": 10.6, "200 K": 24.4, "298 K": 33.6, "600 K": 50.6, "1000 K": 63.3}, "isochoric_heat_capacity_J_per_K_mol_atoms": {"50 K": 6.6, "100 K": 16.5, "200 K": 22.3, "298 K": 23.7, "600 K": 24.6, "1000 K": 24.8}, "isochoric_specific_heat_at_298_K_J_per_g_K": 0.355, "mean_on_site_force_constant_N_per_m": {"Y": 117, "Fe": 92}, "rms_displacement_along_one_axis_at_298_K_Å": {"Y": 0.083, "Fe": 0.087}, "rms_displacement_along_one_axis_at_0_K_Å": {"Y": 0.039, "Fe": 0.045}}, "measured": ["Measured: Debye temperature 350 K (crystalline, Debye fit to recoilless fraction and centre shift, Mössbauer spectroscopy)."], "structure": {"origin_choice": 2, "cell": {"a": 7.36}, "sites": [["Y", "8a", 0.125, 0.125, 0.125], ["Fe", "16d", 0.5, 0.5, 0.5]], "relaxed_in": "r²SCAN", "starting_structure": "a calculated one from the Materials Project"}, "ground_state": {"method": "r²SCAN", "program": "dft", "energy_above_hull_meV_per_atom": 56, "magnetic_order": "ferrimagnetic"}, "notes_on_the_results": {"notes": ["The zone's boundary is listed only where a wave doubles the cell. The softest mode there has 84% of its kinetic energy on Y and 16% on Fe, and moves the atoms mostly across the wavevector. Y moves furthest.", "The spectrum has no gap wider than 6 cm⁻¹."]}, "run_times": {"this_property": ["r²SCAN single point (6 atoms, 1,024 k-points, spin-polarised): 11 s on 4 vCPUs (AMD EPYC).", "r²SCAN single point, 14 runs (spin-polarised): from 40 s (6 atoms, 1,024 k-points) to 3.9 min (24 atoms, 256 k-points) on 16 vCPUs (AMD EPYC), summing to 33 min.", "phonopy, phonon spectrum and thermal properties from given force constants (6 atoms): 2 s on 4 vCPUs (Intel Xeon).", "phonopy, phonon density of states from given force constants (6 atoms): 2 s on 4 vCPUs (Intel Xeon).", "phonopy, phonon dispersion from given force constants (6 atoms): 3 s on 4 vCPUs (Intel Xeon).", "Together these used 8.9 vCPU-hours."]}}